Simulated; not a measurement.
{"formula": "Hf8C3N4", "space_group": "C2/m", "property": "relaxed structure and formation energy", "method": {"name": "r²SCAN", "program": "dft", "known_error": "On compounds other than oxides and halides in our tests, it missed measured formation enthalpies by 0.06 eV per atom and volumes by 1.6% on average. Its competing phases and elements may have used any of our builds. Put on one zero, their energies agreed within 0.13 meV per atom in nine of ten, but about one magnetic run in fifty ended in another state."}, "notes": ["A learned potential took the relaxation's first steps, and DFT finished it. No distortion of lower symmetry was looked for, except any that an order of spins or orbitals brings, so the crystal may be unstable against one.", "The values with spin–orbit coupling rest on a further run, with no atom moved. All the others leave it out.", "The hull is built from a list of measured and predicted phases of these elements, in the same method. Most of those were relaxed by a learned potential and then loosely by DFT, which in a few left the potential's cell as it was.", "In our tests the cohesive energies of 22 transition metals missed by 0.4 eV per atom on average, and a compound carries its elements' errors in proportion.", "The states at the Fermi level are averaged over about 0.1 eV.", "A label such as Hf1 counts that element's sites, in the structure's order.", "The formation energy is relative to hcp Hf, graphite and N₂ molecules.", "Our list of phases has no other structure of this formula, so none was compared."], "structure": {"cell": {"a": 9.125, "b": 9.148, "c": 6.46, "beta": 134.85}, "sites": [["Hf", "4g", 0, 0.2481, 0], ["Hf", "4h", 0, 0.2552, 0.5], ["Hf", "4i", 0.2541, 0, 0.4995], ["Hf", "4i", 0.2549, 0, 0.0116], ["C", "2a", 0, 0, 0], ["C", "4f", 0.25, 0.25, 0.5], ["N", "2b", 0, 0.5, 0], ["N", "2d", 0, 0.5, 0.5], ["N", "4e", 0.25, 0.25, 0]], "relaxed_in": "r²SCAN", "before_relaxation": {"source": "a calculated one from the Alexandria database", "space_group": "C2/m", "cell": {"a": 9.15, "b": 9.171, "c": 6.479, "beta": 134.87}, "sites": [["Hf", "4g", 0, 0.2484, 0], ["Hf", "4h", 0, 0.2553, 0.5], ["Hf", "4i", 0.254, 0, 0.4989], ["Hf", "4i", 0.2554, 0, 0.012], ["C", "2a", 0, 0, 0], ["C", "4f", 0.25, 0.25, 0.5], ["N", "2b", 0, 0.5, 0], ["N", "2d", 0, 0.5, 0.5], ["N", "4e", 0.25, 0.25, 0]]}}, "values": {"formation_energy_eV_per_atom": -1.502, "energy_above_hull_meV_per_atom": 25, "cohesive_energy_eV_per_atom": 7.7, "band_gap_eV": 0.0, "states_at_fermi_level_per_eV_per_atom": 0.18, "unenhanced_sommerfeld_coefficient_mJ_per_K2_per_mol_of_atoms": 0.42, "density_g_per_cm3": 13.2, "volume_Å3_per_atom": 12.74, "magnetic_order": "none", "formation_energy_with_spin_orbit_eV_per_atom": -1.501, "band_gap_with_spin_orbit_eV": 0.0, "states_at_fermi_level_with_spin_orbit_per_eV_per_atom": 0.18, "dimensions_of_bonding": 3, "is_polar": false, "nearest_neighbours_Å": {"Hf–N": 2.24, "Hf–C": 2.27}, "neighbours": {"Hf1": "3 C (1 at 2.27 and 2 at 2.29 Å), 3 N (2 at 2.28 and 1 at 2.30 Å) and 12 Hf at 3.21 to 3.25 Å [HfC₃N₃ octahedron]", "Hf2": "3 N (1 at 2.24 and 2 at 2.29 Å), 2 C at 2.28 Å and 12 Hf at 3.17 to 3.31 Å", "Hf3": "2 N at 2.24 and 2.29 Å, 3 C at 2.29 Å and 12 Hf at 3.16 to 3.30 Å", "Hf4": "4 N (1 at 2.24 and 3 at 2.29 Å), 1 C at 2.27 Å and 12 Hf at 3.16 to 3.31 Å", "C1 and C2": "6 Hf at 2.27 to 2.29 Å", "N1 and N3": "6 Hf at 2.28 to 2.30 Å", "N2": "6 Hf at 2.24 Å"}, "lowest_mixture_of_other_formulas": [{"formula": "Hf2CN", "space_group": "I4_1/amd", "share_of_atoms": 0.8, "formation_energy_eV_per_atom": -1.568, "structure_is_from": "our own calculations"}, {"formula": "Hf3N2", "space_group": "R-3m", "share_of_atoms": 0.111, "formation_energy_eV_per_atom": -1.608, "structure_is_from": "the Materials Project"}, {"formula": "Hf3N", "space_group": "P6_322", "share_of_atoms": 0.089, "formation_energy_eV_per_atom": -1.051, "structure_is_from": "Alexandria"}], "energy_above_that_mixture_meV_per_atom": 25}, "notes_on_the_results": {"notes": ["Through its 1 to 3 C and 2 to 4 N, each Hf shares edges with 8 to 12 Hf, and corners with 6 to 9 Hf (Hf–C/N–Hf 92 to 180°).", "The relaxed crystal is itself among the listed phases, one from Alexandria.", "No lower state came from starting with parallel spins.", "Its electrons could fill whole bands, but these overlap the next by at least 0.93 eV."]}, "run_times": {"relaxation_and_ground_state": ["The learned potential PET-MAD, first guess at the structure, which DFT may not use (15 atoms): 11 s on 4 vCPUs (Intel Xeon).", "r²SCAN single point, 5 runs (15 atoms): from 17 s (192 k-points, light settings) to 2.2 min (192 k-points, spin-polarised, light settings) on 4 vCPUs, summing to 4.9 min.", "r²SCAN relaxation, 2 runs (15 atoms): 41 s (192 k-points, 5 steps) and 2.1 min (8×8×8 k-mesh, 4 steps) on 4 vCPUs (Intel Xeon).", "r²SCAN single point with band energies (15 atoms, 6×6×6 k-mesh, bands at 282 k-points): 4 s on one H100 GPU.", "r²SCAN single point with density of states (15 atoms, 5×5×5 k-mesh, 10×10×10 k-mesh for the density of states): 3 s on one H100 GPU.", "r²SCAN+SOC single point with density of states (15 atoms, 5×5×5 k-mesh, 10×10×10 k-mesh for the density of states): 5 s on one H100 GPU.", "Together these used 31 vCPU-minutes and 12 s of an H100."]}}